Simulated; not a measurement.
{"formula": "YP5O14", "space_group": "C2/c", "property": "orbital make-up of the electronic states", "method": {"name": "r²SCAN, with Löwdin's projections of the states", "program": "our DFT code", "known_error": "In our tests on 61 crystals, our DFT code and VASP agreed within 0.05 eV on a centre and 1 point on a share nine times in ten, but another choice of orbitals often changes a share by 10 to 60% of itself, and typically moves a centre by 0.1 eV, or by 0.3 for an early metal's d and 0.7 for a metal's p."}, "notes": ["Our DFT code projects the states on free atoms' orbitals, made orthogonal by Löwdin's method, and our own script averages over energy, so counts and shares are approximate.", "A shell's centre is the mean energy of the middle 80% of its filled states, over all its element's atoms, and its marks are the means around their 10% and 90% points. Its count includes its share of the bonds, so a formally empty shell has one too.", "Energies are from the valence-band top, and states are counted down to −12 eV. A shell may have gaps between its marks, so its centre is a mean and needn't be a level. Weight in a distant band can pull a mark far out, and the centre too.", "The shares of the highest filled and the lowest empty state are means over any states that are degenerate with them. Those within 0.3 eV can differ, since a flatter band nearby can outweigh that state.", "The d shell of Y is wide enough to take in part of the neighbours' states, so its weight in the filled states can be too high.", "The remaining notes are on the crystal's structure and ground state.", "The gap in r²SCAN is typically 20 to 30% too narrow, by our tests."], "caution": "Some of these results are doubtful; see the notes after them.", "structure": {"cell": {"a": 12.919, "b": 12.791, "c": 12.467, "beta": 91.43}, "sites": [["Y", "4e", 0, 0.0201, 0.25], ["Y", "4e", 0, 0.4684, 0.25], ["P", "8f", 0.0239, 0.3486, 0.5336], ["P", "8f", 0.146, 0.034, 0.9996], ["P", "8f", 0.1488, 0.1683, 0.6029], ["P", "8f", 0.1779, 0.2483, 0.2605], ["P", "8f", 0.1823, 0.3632, 0.8906], ["O", "8f", 0.0239, 0.3983, 0.4273], ["O", "8f", 0.0602, 0.4028, 0.6327], ["O", "8f", 0.0769, 0.0655, 0.087], ["O", "8f", 0.0855, 0.2393, 0.5223], ["O", "8f", 0.0899, 0.1287, 0.693], ["O", "8f", 0.0918, 0.3019, 0.9437], ["O", "8f", 0.113, 0.038, 0.8863], ["O", "8f", 0.1161, 0.1549, 0.2844], ["O", "8f", 0.1291, 0.3491, 0.2322], ["O", "8f", 0.1527, 0.4516, 0.8219], ["O", "8f", 0.1935, 0.0822, 0.5273], ["O", "8f", 0.2419, 0.2731, 0.8348], ["O", "8f", 0.2441, 0.2375, 0.636], ["O", "8f", 0.2496, 0.3966, 0.9916]], "relaxed_in": "r²SCAN", "starting_structure": "a calculated one from the Materials Project"}, "values": {"filled_shells": {"Y 4d": {"electrons_per_atom": 1.1, "centre_eV": -3.66, "lower_mark_eV": -5.7, "upper_mark_eV": -1.2}, "P 3p": {"electrons_per_atom": 1.1, "centre_eV": -5.91, "lower_mark_eV": -10.2, "upper_mark_eV": -1.7}, "O 2p": {"electrons_per_atom": 4.9, "centre_eV": -3.04, "lower_mark_eV": -7.4, "upper_mark_eV": -0.6}}, "shares_within_0.3_eV_of_the_valence_band_top_percent": {"O 2p": 96, "P 3p": 1, "the rest": 2}, "shares_within_0.3_eV_of_the_conduction_band_bottom_percent": {"O 2p": 7, "P 3p": 4, "Y 4d": 1, "the rest": 88}, "shares_of_the_highest_filled_state_percent": {"O 2p": 97, "P 3p": 1, "the rest": 2}, "shares_of_the_lowest_empty_state_percent": {"O 2p": 6, "P 3p": 2, "the rest": 91}}, "ground_state": {"method": "r²SCAN", "program": "our DFT code", "energy_above_hull_meV_per_atom": 0, "magnetic_order": "none"}, "notes_on_the_results": {"notes": ["What a shell has below the lowest energy that is counted, as in the 2s bands of N, O and F, is left out, so its count can be short. That limit may run through a band here, so the marks and centres of P 3p may depend on it.", "The rest of the states lies in shells that aren't named, such as most elements' outer s, or in no orbital, as between the atoms. At the conduction-band bottom it is so large that the named shells are a poor description. Most metals' empty p shells aren't projected on, so their neighbours' counts and shares take in part of that weight."]}, "run_times": {"this_property": ["Our DFT code, r²SCAN single point with density of states (80 atoms, 3×3×3 k-mesh, 180-point k-mesh for the density of states): 4.6 min on 16 vCPUs (AMD EPYC)."]}}